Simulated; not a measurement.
{"formula": "Mg2Rh12P7", "space_group": "P-6", "property": "optical response and colour of a metal", "method": {"name": "r²SCAN", "program": "dft", "known_error": "In our tests on 21 metals, its reflectance near 633 nm missed the measured one by 4 percentage points in the median, but by 19 to 28 in copper, TiN and AuAl₂, and in an earlier test by 38 in VN."}, "notes": ["The spectrum is that of independent particles, without local fields or spin–orbit coupling. The free electrons' damping isn't calculated, but taken as 0.1 eV. The transitions between bands are smeared by 0.1 eV, and their lifetimes, which would smooth peaks and dips, are left out.", "A reflectance is a flat surface's at normal incidence, and the colour is that of its mirror reflection in daylight. They and ε are means over polarisations. The film is free-standing and has that mean ε, and the sunlight is AM1.5G. The sphere is far smaller than the wavelength, and a value for a range is a mean over photon energy. The dip is the lowest clear local minimum from 390 to 750 nm, and its place is only rough.", "The lowest plasmon is taken as the first energy at which ε₁ rises through zero with an ε₂ under 2, or under 5 if that zero is sharp. The strongest peak of energy loss can lie far higher. Over 8 eV ε₁ often grazes zero, so the plasmon can be many eV wide, and another zero could have counted. Its energy hasn't been tested against measurement."], "structure": {"cell": {"a": 9.61, "c": 3.665}, "sites": [["Mg", "1a", 0, 0, 0], ["Mg", "1d", "1/3", "2/3", 0.5], ["Rh", "3j", 0.1244, 0.4114, 0], ["Rh", "3j", 0.3983, 0.2146, 0], ["Rh", "3k", 0.0473, 0.79, 0.5], ["Rh", "3k", 0.5224, 0.0743, 0.5], ["P", "1e", "2/3", "1/3", 0], ["P", "3j", 0.0707, 0.6215, 0], ["P", "3k", 0.2628, 0.0424, 0.5]], "relaxed_in": "r²SCAN", "starting_structure": "a guess, made by putting other elements into another crystal's structure, and relaxing or resizing it with learned potentials"}, "values": {"unscreened_plasma_energy_of_free_electrons_eV": 2.12, "least_unscreened_plasma_energy_over_polarisations_eV": 1.62, "polarisation_of_plasmon_and_onset": "along c", "lowest_plasmon_eV": 21.13, "interband_onset_eV": null, "reflectance_percent": {"450 nm": 52, "550 nm": 48, "633 nm": 50, "650 nm": 51}, "permittivity_at_633_nm": {"ε1": 6.2, "ε2": 21}, "dip_in_reflectance": {"wavelength_nm": 540, "reflectance_percent": 48}, "interband_ε2": {"0.5 eV": 51, "0.75 eV": 41, "1 eV": 31, "1.25 eV": 24, "1.5 eV": 23, "2 eV": 20, "3 eV": 16, "5 eV": 8.4}, "colour_CIELAB": {"L*": 75, "a*": 2, "b*": -3, "C*": 3}, "sunlight_absorbed_by_an_opaque_piece_percent": 47, "daylight_through_a_10_nm_film_percent": 22, "width_of_hyperbolic_range_eV": 0.0, "absorption_of_a_small_sphere_in_water_um2_per_um3": {"400 to 700 nm": 12, "700 to 1350 nm": 5.0}, "mean_interband_ε2_from_800_to_2500_nm": 33}, "ground_state": {"method": "r²SCAN", "program": "dft", "energy_above_hull_meV_per_atom": 32, "magnetic_order": "none"}, "notes_on_the_results": {"notes": ["The free electrons' plasma energy is 2.12 eV (1.6 across c and 2.9 along c). The plasmon is given for light polarised along c, where the crystal conducts best. That polarisation's ε₁ first rises through zero at 1.01 eV, but with an ε₂ of 20 that is too damped to count as a plasmon. The lowest zero that is sharp, or has little loss, is the plasmon at 21.13 eV.", "For light polarised along c, the ε₂ of the transitions between bands is already over 1 at 0.3 eV, the lowest energy that is looked at, so no onset is given. A clear window, in which it stays under 1 just above the plasmon, is looked for only where the plasmon lies under 5 eV.", "At 633 nm, depending on the polarisation, it reflects 52% across c and 47% along c, a contrast of 5 points.", "The absorption of a small sphere of it in water has no strong, clear peak between 0.5 and 5 eV, but rises to 56 μm² per μm³ by 5 eV. The sphere's plasmon needs ε₁ near −3.5 and a small ε₂.", "From 2.70 eV to 4.60 eV, ε₁ is negative for one polarisation and positive for another, and that is the widest of several such stretches. But to count as hyperbolic it has to be larger in size than ε₂ in both, and no such range is 0.05 eV wide. Within that stretch it comes nearest at 3.08 eV, where ε is −2.6 + 16i across c and 2.7 + 13i along c."]}, "run_times": {"this_property": ["r²SCAN single point with independent-particle optics (21 atoms, 300 k-points, 282 bands, k·p interpolation between the k-points): 1.7 min on 16 vCPUs (Intel Xeon)."]}}